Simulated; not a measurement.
{"formula": "Ta2AlC", "space_group": "P6_3/mmc", "property": "the optical frequencies, with the atoms that move in each", "method": {"name": "lattice dynamics at Γ, starting from the crystal as relaxed in HSE06+D3", "program": "our DFT code", "run_in": "HSE06+D3", "as_run": ["Our DFT code calculated the vibrations at Γ from displacements in HSE06+D3, for the relaxed crystal. No second code here has checked a metal's vibrations in a hybrid."], "in_general": "The harmonic frequencies at the zone centre of the primitive cell are calculated in the ground state's own method and magnetic order, for a metal or an insulator. They leave out the longitudinal shift, anharmonicity and the rest of the zone, so they can't show that a crystal is stable. Against 15 or more crystals' measurements, r²SCAN's and HSE06's highest frequency was typically 2 or 3% off, more if soft. Our DFT code gives the force constants, or VASP the forces on displaced atoms, from which our own scripts take them. The scripts impose the crystal's symmetry and the acoustic sum rule, and find the modes."}, "notes": ["Our DFT code calculated the vibrations at Γ from displacements in HSE06+D3, for the relaxed crystal. No second code here has checked a metal's vibrations in a hybrid."], "values": {"lowest_optical_vibration_at_Γ_in_cm⁻¹": 71, "highest_vibration_at_Γ_without_the_longitudinal_shift_in_cm⁻¹": 717}, "structure": {"cell": {"a": 3.045, "c": 13.684}, "sites": [["Ta", "4f", "1/3", "2/3", 0.5907], ["Al", "2c", "1/3", "2/3", 0.25], ["C", "2a", 0, 0, 0]], "relaxed_in": "HSE06+D3", "starting_structure": "a calculated one from the Materials Project"}, "notes_on_the_results": {"notes": ["Optical vibrations at Γ in cm⁻¹, each with the element that has the largest share of its kinetic energy: 71 (×2, 97% Ta), 104 (97% Ta), 124 (×2, 88% Ta), 145 (×2, 100% Ta), 184 (94% Ta), 206 (×2, 93% Al), 207 (×2, 88% Al), 214 (100% Ta), 371 (94% Al), 385 (93% Al), 693 (97% C), 694 (97% C), 715 (×2, 97% C), 717 (×2, 97% C).", "Each element's frequency in cm⁻¹, if one of its atoms moved in every primitive cell, all in step, with the other atoms held, as a root mean square over sites and directions: Ta 156, Al 267 and C 698. That leaves out the forces between an atom and its own copies, the nearest 3.0 Å away, so an atom that moved alone could be far faster. The root mean square of all the frequencies at Γ, with the three acoustic ones as zero, is 389 cm⁻¹."]}, "run_times": {"this_calculation": ["Our DFT code, HSE06+D3 finite-difference Γ-point phonons with their ground state (8 atoms, 1,024 k-points): 11 min on 32 vCPUs (AMD EPYC).", "Our DFT code, r²SCAN+rVV10 single point with band energies (8 atoms, 507 k-points, bands at 174 k-points): 4 s on 16 vCPUs (AMD EPYC).", "Together these used 6.1 vCPU-hours."]}}